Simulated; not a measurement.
{"formula": "Tb6OsI10", "space_group": "P-1", "property": "Bader charges", "method": {"name": "r²SCAN+rVV10, with Bader's analysis of the density", "program": "our DFT code", "known_error": "In our tests on ten compounds of lanthanides with 4f in the core, our DFT code's charge on the lanthanide was 0.03 to 0.08 e higher than VASP's, and no other element's differed by more."}, "notes": ["Sites are numbered by element in the order of the structure's list, and are given only where an element's atoms differ by 0.05 e or more.", "A Bader charge is not an oxidation state: in a salt it's usually smaller, and in an alloy it also counts how the atoms share the space.", "Our own script averages the atoms' charges, and gives any maximum of the density on a bond between two like atoms of a non-metal or metalloid to those atoms.", "The values leave out spin–orbit coupling.", "The remaining notes are on the crystal's structure and ground state.", "Tb is calculated as trivalent, with its 4f electrons held in the core, so their moment and levels are left out. Its PAW file is pslibrary's, regenerated with an added f projector that was set by agreement with VASP.", "The ground state leaves out spin–orbit coupling, which may narrow or close its gap.", "r²SCAN+rVV10 can choose the wrong magnetic order, or give one to a crystal that really has none."], "caution": "The crystal's structure or ground state is in some doubt; see the notes after the results.", "values": {"mean_charges_e": {"Tb": 1.62, "Os": -2.82, "I": -0.69}, "charges_of_unlike_sites_e": {"Tb1": 1.61, "Tb2": 1.58, "Tb3": 1.67, "I1": -0.7, "I2": -0.68, "I3": -0.7, "I4": -0.65, "I5": -0.73}, "mean_basin_volumes_Å3": {"Tb": 18.7, "Os": 36.9, "I": 47.4}}, "structure": {"cell": {"a": 7.635, "b": 9.559, "c": 9.576, "alpha": 107.63, "beta": 97.19, "gamma": 105.31}, "sites": [["Tb", "2i", 0.0292, 0.7147, 0.9153], ["Tb", "2i", 0.1136, 0.039, 0.7586], ["Tb", "2i", 0.3625, 0.1312, 0.1721], ["Os", "1a", 0, 0, 0], ["I", "2i", 0.0885, 0.3709, 0.8149], ["I", "2i", 0.2028, 0.7302, 0.6403], ["I", "2i", 0.2695, 0.09, 0.4654], ["I", "2i", 0.3633, 0.4623, 0.2771], ["I", "2i", 0.4525, 0.8112, 0.094]], "relaxed_in": "r²SCAN+rVV10", "starting_structure": "a calculated one from the Materials Project"}, "ground_state": {"method": "r²SCAN+rVV10", "program": "our DFT code", "energy_above_hull_meV_per_atom": 0, "magnetic_order_without_4f_moments": "ferromagnetic", "kind_of_order_is_decided_in_this_method": false}, "notes_on_the_results": {"notes": ["The remaining notes are on the crystal's structure and ground state.", "The magnetic order is undecided, since no order with opposed spins was tried.", "A further run in VASP shows that spin–orbit coupling may open, close or invert a gap in the ground state.", "In r²SCAN+rVV10, a gap as narrow as this crystal's is often half the real one, or less."]}, "run_times": {"this_property": ["Our DFT code, r²SCAN+rVV10 single point with Bader charges (17 atoms, 175 k-points, spin-polarised): 6.0 min on 16 vCPUs (AMD EPYC)."]}}